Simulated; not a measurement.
{"formula": "SrS3", "space_group": "P-42_1m", "property": "pair of antisites", "of": {"defect": "S and Sr on each other's sites", "ends_as": "another defect, in which an exchanged atom lies far from the site that it was given", "charge": 0}, "method": {"name": "r²SCAN supercell, relaxed in a fixed cell", "program": "dft", "known_error": "It wasn't checked against measurement; in our tests larger cells changed it by up to 0.52 eV, and may change it by more where the two atoms aren't neighbours or leave their sites."}, "notes": ["Two nearby atoms of unlike elements, from among S and Sr, were exchanged in a supercell of 64 atoms that repeats every 12.4 Å, and all atoms were relaxed in the fixed cell.", "Only the neutral defect was calculated, though in a crystal with a gap a charged one may cost less.", "An element's sites are numbered in the order in which the structure lists them.", "The remaining notes are on the crystal's structure and ground state.", "The gap in r²SCAN is typically 20 to 30% too narrow, by our tests."], "caution": "Some of these results are doubtful; see the notes after them.", "values": {"energy_to_exchange_two_nearby_atoms_eV": 2.93}, "structure": {"cell": {"a": 6.752, "c": 3.961}, "sites": [["Sr", "2a", 0, 0, 0], ["S", "2c", 0, 0.5, 0.1936], ["S", "4e", 0.1846, 0.6846, 0.4734]], "relaxed_in": "r²SCAN", "starting_structure": "a calculated one from the Materials Cloud three-dimensional crystals database, as copied in the data set Massive Atomic Diversity"}, "ground_state": {"method": "r²SCAN", "program": "dft", "energy_above_hull_meV_per_atom": 40, "magnetic_order": "none"}, "notes_on_the_results": {"notes": ["The cheapest pair that stays exchanged is S1–Sr (3.46 Å), whose exchange takes 2.93 eV.", "The exchanged Sr ends 1.3 Å and the exchanged S ends 1.8 Å from the site that it was given, so the energy is that of what the swap turns into, and not of a plain pair of antisites. The distances that shorten by 0.4 Å or more, to under 3.6 Å, are 2 S–Sr from 3.98 to 2.88 Å, 1 S–Sr from 3.35 to 2.88 Å, 1 S–S from 3.10 to 2.05 Å, 1 S–Sr from 3.46 to 3.00 Å, 1 S–S from 3.23 to 2.18 Å, 1 S–Sr from 3.96 to 3.47 Å and 1 more, which may include new bonds. In all, 1 S and 1 Sr move by 1.3 to 1.8 Å.", "The crystal's gap in r²SCAN is 1.87 eV, and the swap leaves no level deep in it, and no free electrons or holes. Its empty levels lie down to about 0.3 eV under the conduction band.", "One Sr lies 7.6 Å away, about as far as the supercell reaches, yet its bond to one S, which is 7.6 Å from the defect, goes from 3.46 to 3.32 Å. So the distortion may be that of the defect and its copies together, and a lone one's may differ. A learned potential (PET-OMat) gave DFT its first guesses, and found no other low minimum by pushing the atoms around this pair, leaving aside any in which it goes back. Also relaxed: S2–Sr (5.22 Å), 2.53 eV higher; S2–Sr (5.14 Å), 2.62 eV higher. S2–Sr (3.23 Å) and S2–Sr (3.10 Å) don't count, since on relaxing one of the two atoms goes back to its own site. But the exchange of S2–Sr (3.23 Å) then leaves another defect, with an atom of S 1.2 Å from the nearest S site. That takes only about 2.4 eV, on the relaxation's k-points and with no further check, so the crystal may disorder more easily than its swap suggests. The relaxation kept any symmetry that the pair has, which may be all that stops its atoms from going back.", "The remaining notes are on the crystal's structure and ground state.", "Another structure of this formula, one from the Materials Project in space group Aea2, lies 7 meV per atom below the crystal."]}, "run_times": {"this_property": ["The learned potential PET-OMat, relaxations of a supercell with an antisite pair, 2 runs (64 atoms): 44 s (3 defect positions) and 60 s (2 defect positions) on 16 vCPUs.", "r²SCAN relaxation in a fixed cell, 8 runs (64 atoms, 4 k-points): from 16 s (6 steps) to 3.1 min (25 steps) on 16 vCPUs, summing to 7.3 min.", "r²SCAN single point, 15 runs (64 atoms): from 12 s to 78 s (both of those: 4 k-points, spin-polarised) on 16 vCPUs, summing to 8.2 min.", "r²SCAN single point, 2 runs (8 atoms): 9 s (32 k-points) and 13 s (128 k-points) on 4 vCPUs (Intel Xeon).", "Together these used 4.6 vCPU-hours.", "Its runs, timed or not, include those on the perfect crystal."]}}